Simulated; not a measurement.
{"formula": "Ba6Pd3Ag", "space_group": "P2_1/m", "property": "plasma frequency and Fermi velocity", "method": {"name": "r²SCAN", "program": "The DFT code and BoltzTraP2 26.3.1", "known_error": "In our tests on 28 metals, its plasma frequencies missed the measured ones by 13% in the median and were mostly too high, most of all in the magnets Fe and FeSn, at 1.7 and 2.6 times the measured."}, "notes": ["BoltzTraP2 interpolated the bands from 4005 irreducible k-points. The sums over the Fermi surface are at 300 K, without spin–orbit coupling. The plasma frequency is Drude's, unscreened. All electrons are taken to have one mean free path λ, which isn't calculated. Correlations that make electrons heavier are left out."], "structure": {"cell": {"a": 13.307, "b": 4.665, "c": 13.464, "beta": 109.44}, "sites": [["Ba", "2e", 0.0388, 0.25, 0.3945], ["Ba", "2e", 0.1076, 0.25, 0.9426], ["Ba", "2e", 0.3774, 0.25, 0.5391], ["Ba", "2e", 0.5734, 0.25, 0.9084], ["Ba", "2e", 0.7159, 0.25, 0.2438], ["Ba", "2e", 0.7777, 0.25, 0.7379], ["Pd", "2e", 0.0549, 0.25, 0.1649], ["Pd", "2e", 0.3425, 0.25, 0.9209], ["Pd", "2e", 0.8025, 0.25, 0.5023], ["Ag", "2e", 0.4456, 0.25, 0.3]], "relaxed_in": "r²SCAN", "starting_structure": "a calculated one from the Alexandria database"}, "values": {"plasma_frequency_eV": 1.48, "rms_fermi_velocity_1e5_m_per_s": 2.18, "resistivity_times_mean_free_path_1e-16_ohm_m2": 53.9, "lowest_plasma_frequency_eV": 1.17, "highest_plasma_frequency_eV": 1.74, "resistivity_times_mean_free_path_along_best_axis_1e-16_ohm_m2": 42.3, "resistivity_times_mean_free_path_along_worst_axis_1e-16_ohm_m2": 77.0}, "ground_state": {"method": "r²SCAN", "program": "dft", "energy_above_hull_meV_per_atom": 30, "magnetic_order": "none"}, "notes_on_the_results": {"notes": ["The plasma frequency is 1.74 eV at 7° from c, 1.47 at 7° from the normal to the bc plane and 1.17 along b, with a root mean square of 1.48. On their own k-mesh, these sums have 0.69 states per eV and atom at the Fermi level.", "The resistivity times λ is 42.3 × 10⁻¹⁶ Ω m² at 8° from c, 52.5 at 8° from the normal to the bc plane and 77.0 along b, with a harmonic mean of 53.9."]}, "run_times": {"this_property": ["r²SCAN single point with band energies, 18 runs (20 atoms, 60 k-points): from 20 s (bands at 30 k-points) to 3.8 min (bands at 667 k-points) on 16 vCPUs, summing to 37 min.", "BoltzTraP2, band interpolation and Boltzmann transport, 5 runs (20 atoms, 9 bands): from 2 s (30 irreducible k-points) to 10 s (1,492 irreducible k-points) on 4 vCPUs (AMD EPYC), summing to 21 s.", "BoltzTraP2, band interpolation and Boltzmann transport (20 atoms, 9 bands, 4,005 irreducible k-points): 40 s on 32 vCPUs (AMD EPYC).", "Together these used 10 vCPU-hours."]}}